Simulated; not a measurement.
{"material": "amorphous SiO₂/largely crystalline HfO₂ with an oxide layer of 75% Sn and 25% Ca", "family": "dipole layers between amorphous silica and largely crystalline hafnia", "design": {"dopant": "Ca", "codopant": "Sn", "share": 75}, "added_cations_1e14_per_cm2": {"Ca": 1.81, "Sn": 5.44}, "method": "Learned potentials made this structure. NEP89 quenched the two films, and PET-MAD relaxed them, and then, with every mass set to 25 u, melted the middle of the stack at 5000 K, held it at 3200 K for 4.5 ps, cooled it to 1400 K in 9 ps and then to 100 K, and relaxed it. r²SCAN at 500 eV (PAW, Γ point, dipole correction) then relaxed it for up to 12 steps, towards 0.12 eV/Å. Atoms tagged 0 stayed where the potentials put them, and those tagged 2 moved as one body. The undoped stacks' and crystalline oxides' values were calculated beforehand in the DFT code, with the same PAW files. A threshold shift is the vacuum step of a blank, which is the same stack with a layer of HfO₂, less this stack's.", "check_against_measurements": "This method missed its check: for six elements, differences between mean shifts were 0.32 V off, where 0.25 was allowed and predicting no change gives 0.44. That supports a large change's direction, and not its size. The other quantities are unchecked. No measured shift was compared for Ca. No measured shift was compared for Sn.", "limits": "There is no silicon channel, gate metal or fixed charge, and the layer was put at the interface by hand. The potentials have no explicit long-range electrostatics. PET-MAD's energies favour large dipoles more than r²SCAN's do, so it probably exaggerates differences between layers. The slab's free faces can set its gap. The melt's height is fixed by an assumed volume for each oxide, which the added thickness mostly repeats.", "note": "This is one small glass. Its step scatters from glass to glass by 0.6 to 1.2 V, depending on the layer, so only the mean of many is a prediction. A state's shares are as the DFT code divides it among the atoms, and another division would give other shares.", "zero_of_the_shifts": "The blank only adds HfO₂ to HfO₂, which should shift nothing, yet its vacuum step lies 0.26 ± 0.05 V from that of the stack with no layer, for an unknown cause. So the zero of these shifts is unsure by about that much, and those from the blank were mostly more negative than the measured ones. This layer's mean shift is negative from the blank and positive from the stack with no layer, so the calculation doesn't show which way it moves a threshold.", "threshold_shift_of_all_cells_V": {"mean": -0.205, "standard_error": 0.081, "cells": 120, "mean_from_the_stack_with_no_layer": 0.043}, "r2SCAN": {"vacuum_step_hafnia_less_silica_eV": -0.876, "slab_gap_eV": 2.688, "highest_filled_state_shares": {"O": 0.95, "Si": 0.0, "Hf": 0.04, "Ca": 0.0, "Sn": 0.0}, "lowest_empty_state_shares": {"O": 0.54, "Si": 0.02, "Hf": 0.06, "Ca": 0.0, "Sn": 0.38}, "threshold_shift_V": 0.142, "largest_force_left_eV_per_angstrom": 2.877, "dopants": {"Ca": {"effective_coordination_number": 4.6, "oxygen_bond_angstrom": 2.409, "share_of_its_oxygens_on_Si": 0.2, "share_of_its_oxygens_on_Hf": 0.9}, "Sn": {"effective_coordination_number": 4.8, "oxygen_bond_angstrom": 2.017, "share_of_its_oxygens_on_Si": 0.32, "share_of_its_oxygens_on_Hf": 0.71}}, "Si_O_Si_bridges": 41, "oxygens_on_one_Si": 14, "O_O_bonds": 0}, "structure_from_the_learned_potentials": {"cell_angstrom": [10.5, 10.5, 29.0], "elements": "O O Si O O O O O O O Si O O O Si Si O O Si Si O O Si Si O O Si O Si Si O Si Si Si Si Si O Si Si O Si O Si O O O O O Si O O O O O O Si O O O O O O O Si O O Si O O O O O O Hf Hf Hf O O O Hf O O O O O Hf O O O Hf Hf Hf O O O Hf O O O O O Hf O O O O O O O Hf O O O O Hf O Hf O O Hf Hf O O O Hf O O O O O Hf O Hf Hf Hf Hf O Hf O O O Hf O Hf O Ca O O Sn O Sn O Sn Sn Ca O Sn O O O Sn O O O O O", "tags": "1010001011010010111101101000001110001111111110101111000010000010000101112211222121112211111212222121121221212212111112122111222222211112111222211111111111111111111111", "positions_angstrom": [[8.388, 8.904, 10.005], [10.096, 2.97, 6.097], [2.776, 9.952, 13.592], [10.276, 7.886, 8.22], [8.275, 9.634, 7.577], [0.673, 5.413, 7.339], [7.793, 4.053, 10.509], [6.567, 9.819, 5.432], [1.454, 6.358, 9.712], [10.222, 0.482, 16.223], [7.968, 6.648, 6.446], [3.693, 6.159, 10.942], [10.433, 0.871, 7.642], [6.603, 4.826, 8.438], [4.632, 7.604, 13.751], [10.237, 1.318, 6.087], [5.532, 10.484, 11.287], [9.47, 2.294, 13.694], [9.626, 1.718, 12.174], [2.342, 5.395, 10.647], [8.426, 7.992, 5.59], [3.558, 1.68, 11.022], [5.185, 3.857, 12.378], [3.906, 7.888, 7.996], [3.636, 3.879, 12.789], [9.047, 0.356, 5.462], [1.273, 0.52, 8.472], [5.052, 3.951, 6.616], [8.095, 9.594, 5.964], [8.754, 8.41, 8.529], [5.291, 4.062, 10.74], [4.842, 7.234, 10.73], [3.142, 2.522, 9.735], [2.573, 0.771, 5.933], [4.541, 2.48, 7.067], [5.128, 10.182, 6.097], [2.327, 9.562, 12.067], [0.26, 9.588, 15.446], [0.884, 9.666, 11.325], [0.907, 8.363, 16.278], [6.494, 4.885, 10.05], [4.976, 7.888, 12.197], [4.672, 1.119, 12.057], [2.614, 4.016, 9.926], [7.538, 8.805, 12.87], [2.347, 10.496, 7.368], [8.184, 1.203, 11.635], [4.578, 6.407, 7.847], [9.372, 4.022, 10.13], [9.818, 5.506, 10.554], [6.244, 6.473, 10.397], [10.05, 2.9, 11.102], [7.896, 7.128, 8.015], [5.435, 1.147, 6.779], [3.135, 2.264, 6.271], [9.962, 4.317, 7.059], [0.13, 0.448, 11.977], [4.354, 2.448, 8.674], [2.32, 7.533, 7.757], [6.473, 6.124, 6.089], [8.878, 5.3, 6.336], [1.109, 0.936, 5.252], [4.344, 8.261, 9.542], [0.96, 6.769, 8.232], [9.624, 3.639, 8.506], [4.681, 8.892, 6.982], [5.628, 5.337, 7.24], [1.815, 1.874, 9.097], [3.78, 10.468, 5.173], [1.582, 5.247, 12.078], [3.836, 4.118, 15.737], [1.052, 9.963, 9.704], [5.919, 5.73, 21.816], [7.173, 2.228, 23.398], [4.994, 5.982, 16.03], [5.968, 2.32, 19.534], [8.642, 5.732, 22.003], [5.919, 2.228, 21.816], [5.881, 0.479, 23.773], [2.372, 4.524, 14.143], [5.88, 7.485, 23.772], [8.889, 6.542, 15.936], [7.23, 0.723, 18.722], [4.124, 0.412, 16.598], [0.627, 3.98, 23.764], [9.758, 7.48, 22.291], [7.096, 3.886, 18.868], [9.954, 7.508, 20.279], [2.647, 9.274, 18.446], [3.439, 7.443, 18.36], [0.059, 2.536, 15.654], [7.176, 9.227, 23.398], [1.169, 4.288, 16.244], [3.394, 2.231, 22.012], [5.922, 9.225, 21.814], [9.756, 3.98, 22.29], [0.627, 0.48, 23.765], [8.989, 3.673, 16.028], [8.643, 9.229, 22.004], [10.105, 5.716, 17.958], [9.966, 2.326, 18.043], [4.506, 7.483, 22.302], [7.27, 6.484, 18.625], [8.323, 7.478, 23.821], [3.068, 3.98, 23.824], [6.675, 5.033, 16.08], [5.88, 3.982, 23.773], [2.346, 6.213, 17.158], [8.321, 3.98, 23.816], [1.918, 9.229, 23.398], [9.973, 4.003, 20.254], [0.626, 7.48, 23.765], [4.784, 7.377, 20.021], [1.866, 7.28, 19.726], [5.85, 5.571, 19.611], [1.874, 4.244, 19.389], [0.757, 2.435, 19.604], [0.67, 5.724, 21.808], [4.856, 3.877, 20.287], [1.92, 5.728, 23.396], [7.175, 5.73, 23.397], [9.478, 8.998, 14.672], [4.772, 0.539, 19.936], [9.932, 9.272, 18.341], [9.757, 0.481, 22.292], [3.391, 9.233, 22.012], [3.067, 0.481, 23.827], [3.392, 5.732, 22.01], [0.666, 2.228, 21.81], [8.323, 0.479, 23.819], [4.508, 0.481, 22.303], [1.854, 0.661, 19.826], [8.196, 5.078, 17.398], [0.871, 9.156, 19.693], [8.058, 7.638, 14.342], [4.508, 3.982, 22.301], [3.67, 8.791, 14.246], [2.811, 4.097, 17.557], [2.023, 2.206, 17.769], [0.668, 9.225, 21.81], [8.64, 2.229, 22.004], [1.92, 2.23, 23.396], [3.066, 7.48, 23.825], [0.461, 5.791, 19.75], [4.905, 7.704, 17.081], [7.908, 4.069, 14.097], [5.998, 7.435, 14.662], [8.736, 6.18, 13.187], [5.154, 2.003, 15.938], [3.83, 0.678, 13.391], [9.158, 0.552, 18.255], [0.858, 6.063, 14.24], [7.419, 9.948, 11.374], [3.316, 0.698, 18.384], [6.271, 9.168, 19.5], [1.461, 10.213, 14.497], [10.448, 6.398, 12.265], [4.635, 2.539, 18.031], [1.463, 2.814, 14.27], [6.117, 4.828, 13.187], [0.456, 6.407, 16.206], [9.9, 0.619, 20.194], [3.85, 6.269, 14.286], [0.138, 8.262, 11.63], [4.478, 5.374, 18.111], [5.661, 2.284, 12.598]]}, "structure_after_r2SCAN": {"cell_angstrom": [10.5, 10.5, 29.0], "elements": "O O Si O O O O O O O Si O O O Si Si O O Si Si O O Si Si O O Si O Si Si O Si Si Si Si Si O Si Si O Si O Si O O O O O Si O O O O O O Si O O O O O O O Si O O Si O O O O O O Hf Hf Hf O O O Hf O O O O O Hf O O O Hf Hf Hf O O O Hf O O O O O Hf O O O O O O O Hf O O O O Hf O Hf O O Hf Hf O O O Hf O O O O O Hf O Hf Hf Hf Hf O Hf O O O Hf O Hf O Ca O O Sn O Sn O Sn Sn Ca O Sn O O O Sn O O O O O", "tags": "1010001011010010111101101000001110001111111110101111000010000010000101112211222121112211111212222121121221212212111112122111222222211112111222211111111111111111111111", "positions_angstrom": [[8.392, 8.944, 10.015], [10.096, 2.97, 6.097], [2.783, 9.992, 13.528], [10.276, 7.886, 8.22], [8.275, 9.634, 7.577], [0.673, 5.413, 7.339], [7.812, 4.054, 10.532], [6.567, 9.819, 5.432], [1.464, 6.403, 9.726], [10.13, 0.485, 15.986], [7.968, 6.648, 6.446], [3.687, 6.172, 10.974], [10.433, 0.871, 7.642], [6.603, 4.826, 8.438], [4.612, 7.629, 13.629], [10.237, 1.318, 6.087], [5.594, 10.703, 11.262], [9.737, 2.47, 13.614], [9.749, 1.829, 12.106], [2.353, 5.4, 10.602], [8.426, 7.992, 5.59], [3.568, 1.823, 11.082], [5.162, 4.004, 12.371], [3.906, 7.888, 7.996], [3.603, 4.004, 12.663], [9.047, 0.356, 5.462], [1.273, 0.52, 8.472], [5.052, 3.951, 6.616], [8.095, 9.594, 5.964], [8.754, 8.41, 8.529], [5.328, 4.034, 10.741], [4.842, 7.232, 10.685], [3.143, 2.554, 9.717], [2.573, 0.771, 5.933], [4.541, 2.48, 7.067], [5.128, 10.182, 6.097], [2.433, 9.733, 11.971], [0.231, 9.617, 15.241], [0.957, 9.74, 11.27], [0.897, 8.417, 16.083], [6.516, 4.879, 10.043], [4.978, 7.972, 12.104], [4.726, 1.281, 12.054], [2.652, 4.068, 9.812], [7.351, 9.052, 12.877], [2.347, 10.496, 7.368], [8.261, 1.331, 11.666], [4.578, 6.407, 7.847], [9.373, 4.086, 10.08], [9.755, 5.61, 10.4], [6.237, 6.459, 10.387], [10.134, 3.018, 11.048], [7.896, 7.128, 8.015], [5.435, 1.147, 6.779], [3.135, 2.264, 6.271], [9.962, 4.317, 7.059], [0.204, 0.539, 11.877], [4.354, 2.448, 8.674], [2.32, 7.533, 7.757], [6.473, 6.124, 6.089], [8.878, 5.3, 6.336], [1.109, 0.936, 5.252], [4.348, 8.275, 9.529], [0.96, 6.769, 8.232], [9.624, 3.639, 8.506], [4.681, 8.892, 6.982], [5.628, 5.337, 7.24], [1.816, 1.849, 9.158], [3.78, 10.468, 5.173], [1.488, 5.167, 11.969], [3.81, 4.047, 15.442], [1.069, 9.926, 9.654], [5.858, 5.733, 21.516], [7.113, 2.231, 23.098], [5.062, 6.073, 15.856], [5.878, 2.288, 19.116], [8.581, 5.736, 21.703], [5.858, 2.232, 21.516], [5.821, 0.483, 23.473], [2.234, 4.614, 13.921], [5.819, 7.488, 23.472], [8.817, 6.634, 15.733], [7.182, 0.696, 18.436], [3.699, 0.255, 16.168], [0.566, 3.984, 23.464], [9.697, 7.484, 21.991], [7.04, 3.902, 18.58], [9.879, 7.526, 19.974], [2.601, 9.3, 18.202], [3.43, 7.51, 18.144], [0.102, 2.574, 15.585], [7.115, 9.23, 23.098], [1.13, 4.46, 15.996], [3.333, 2.234, 21.712], [5.861, 9.229, 21.514], [9.695, 3.984, 21.99], [0.567, 0.483, 23.465], [9.042, 3.776, 15.847], [8.583, 9.233, 21.704], [10.069, 5.773, 17.705], [9.974, 2.32, 17.729], [4.445, 7.486, 22.002], [7.227, 6.538, 18.446], [8.262, 7.482, 23.521], [3.007, 3.984, 23.524], [6.685, 5.039, 15.879], [5.819, 3.986, 23.473], [2.365, 6.298, 16.875], [8.26, 3.984, 23.516], [1.858, 9.233, 23.098], [9.894, 4.016, 19.932], [0.565, 7.484, 23.465], [4.755, 7.358, 19.752], [1.809, 7.285, 19.418], [5.812, 5.535, 19.386], [1.813, 4.24, 19.123], [0.662, 2.457, 19.365], [0.609, 5.728, 21.508], [4.761, 3.83, 19.915], [1.859, 5.732, 23.096], [7.114, 5.734, 23.098], [9.565, 8.999, 14.337], [4.688, 0.573, 19.592], [9.827, 9.264, 18.079], [9.696, 0.485, 21.992], [3.33, 9.236, 21.712], [3.006, 0.484, 23.527], [3.331, 5.735, 21.71], [0.606, 2.232, 21.51], [8.262, 0.482, 23.519], [4.447, 0.485, 22.003], [1.756, 0.713, 19.489], [8.169, 5.113, 17.22], [0.781, 9.147, 19.414], [8.044, 7.748, 14.155], [4.447, 3.986, 22.001], [3.68, 8.837, 14.137], [2.724, 4.269, 17.396], [2.06, 2.259, 17.296], [0.608, 9.229, 21.51], [8.579, 2.233, 21.704], [1.86, 2.233, 23.096], [3.005, 7.484, 23.525], [0.388, 5.837, 19.508], [4.95, 7.776, 16.914], [7.978, 4.23, 13.927], [5.978, 7.466, 14.526], [8.659, 6.337, 12.936], [3.645, 2.064, 15.353], [3.858, 0.801, 13.451], [9.095, 0.558, 17.969], [0.73, 6.115, 14.022], [7.476, 10.1, 11.334], [3.235, 0.703, 18.154], [6.485, 8.949, 19.25], [1.46, 10.282, 14.364], [10.415, 6.48, 12.074], [4.641, 2.405, 17.473], [1.964, 2.577, 14.501], [6.083, 4.993, 13.148], [0.384, 6.505, 15.995], [9.823, 0.675, 19.88], [3.785, 6.312, 14.173], [0.255, 8.348, 11.649], [4.453, 5.394, 17.824], [5.599, 2.437, 12.814]]}, "run_times": ["melt and quench of 2 cells with the learned potential PET-MAD, 64 runs (166 atoms): 2,030 to 5,473 s each on 4 vCPUs (AMD EPYC, Intel Xeon).", "r²SCAN relaxation, 126 runs (166 atoms): 122 to 878 s each on 16 vCPUs (AMD EPYC, Intel Xeon).", "HSE06 single point, 4 runs (166 atoms): 543 to 712 s each on 16 vCPUs (AMD EPYC, Intel Xeon)."]}